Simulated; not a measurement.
{"formula": "Zr6MnRu5", "space_group": "Immm", "property": "orbital make-up of the electronic states", "method": {"name": "r²SCAN, with Löwdin's projections of the states", "program": "our DFT code", "known_error": "In our tests on 61 crystals, our DFT code and VASP agreed within 0.05 eV on a centre and 1 point on a share nine times in ten, but another choice of orbitals often changes a share by 10 to 60% of itself, and typically moves a centre by 0.1 eV, or by 0.3 for an early metal's d and 0.7 for a metal's p."}, "notes": ["Our DFT code projects the states on free atoms' orbitals, made orthogonal by Löwdin's method, and our own script averages over energy, so counts and shares are approximate.", "A shell's centre is the mean energy of the middle 80% of its filled states, over all its element's atoms, and its marks are the means around their 10% and 90% points. Its count includes its share of the bonds, so a formally empty shell has one too.", "Energies are from the Fermi level, and states are counted down to −12 eV, or −17 for Zr 4d. A shell may have gaps between its marks, so its centre is a mean and needn't be a level. Weight in a distant band can pull a mark far out, and the centre too.", "Densities of states are of both spins, and are converged to about 5%, except beside narrow peaks and in dips. Those at the Fermi level are averaged over about 0.1 eV, so beside a steep edge they take in its tail.", "The rest of the states lies in shells that aren't named, such as most elements' outer s, or in no orbital, as between the atoms. Most metals' empty p shells aren't projected on, so their neighbours' counts and shares take in part of that weight."], "structure": {"cell": {"a": 4.592, "b": 6.496, "c": 13.771}, "sites": [["Zr", "4g", 0, 0.2461, 0], ["Zr", "8l", 0, 0.252, 0.3352], ["Mn", "2b", 0, 0.5, 0.5], ["Ru", "2c", 0.5, 0.5, 0], ["Ru", "4i", 0, 0, 0.1667], ["Ru", "4j", 0.5, 0, 0.3331]], "relaxed_in": "r²SCAN", "starting_structure": "a calculated one from the Alexandria database"}, "values": {"filled_shells": {"Zr 4d": {"electrons_per_atom": 2.9, "centre_eV": -2.6, "lower_mark_eV": -4.2, "upper_mark_eV": -0.9}, "Mn 3d": {"electrons_per_atom": 6.0, "centre_eV": -1.12, "lower_mark_eV": -2.7, "upper_mark_eV": -0.6}, "Ru 4d": {"electrons_per_atom": 7.4, "centre_eV": -2.61, "lower_mark_eV": -4.0, "upper_mark_eV": -1.3}}, "states_at_the_fermi_level_per_eV_per_atom": 0.26, "mean_states_per_eV_per_atom_in_ranges_from_the_fermi_level": {"−1.5 to 0 eV": 0.87, "−0.3 to 0 eV": 0.29, "0 to 0.3 eV": 0.25, "0 to 1.5 eV": 0.74}, "shares_at_the_fermi_level_percent": {"Zr 4d": 38, "Ru 4d": 27, "Mn 3d": 10, "the rest": 26}, "states_at_the_fermi_level_per_eV_per_atom_of_its_element": {"Zr 4d": 0.2, "Mn 3d": 0.31, "Ru 4d": 0.17}}, "ground_state": {"method": "r²SCAN", "program": "our DFT code", "energy_above_hull_meV_per_atom": 31, "magnetic_order": "none"}, "notes_on_the_results": {"notes": ["Within 1.5 eV of the Fermi level the density of states, per eV and atom and averaged over about 0.1 eV, is highest (1.53) at +1.45 eV. Within 1.5 eV of the Fermi level it is lowest (0.20) at +0.30 eV."]}, "run_times": {"this_property": ["Our DFT code, r²SCAN single point with density of states (12 atoms, 8×8×8 k-mesh, 15×15×15 k-mesh for the density of states): 64 s on 16 vCPUs (AMD EPYC)."]}}